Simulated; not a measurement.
{"formula": "ZnMn3O7", "space_group": "R-3", "property": "surface energy and band edges", "of": {"face": "(0 1 -1 5)", "termination": "O, with O at 0.34 Å, Zn at 0.45 Å, O (out of MnO2) at 0.63 Å, MnO (out of MnO2) at 1.01 Å, Mn at 1.39 Å, O at 1.49 Å and MnO at 1.80 Å beneath it as cut"}, "method": {"name": "r²SCAN+U (U = 1.7 eV on Mn) on a slab, with HSE06 for the band edges that are marked so", "program": "dft", "known_error": "Magnets with a gap are untested, and on ten faces of other crystals ionisation energies were on average 0.8 eV too low in r²SCAN and 0.4 eV off in HSE06, and up to 1.7 and 1.1 too low. No slab in those tests had a U."}, "notes": ["The slab was started in the crystal's magnetic order, and no other was tried at the face.", "The band edges are the crystal's own, and leave out the face's states in the gap.", "The moments are sizes, for each element's outermost atoms, however deep those lie. Each is within a sphere whose radius is about 0.4 of its atom's shortest bond, so a change in that bond at the face changes the value by that alone.", "The cut isn't flat, but goes round some atoms.", "The cut breaks 6.7 Mn–O (1.94 to 1.97 Å) and 4.4 Zn–O (1.96 Å) bonds per nm², for the two new faces together.", "With a U, the d or f electrons at a face may have several states, and no other was sought.", "The slab is bare and stoichiometric. A learned potential (PET-OMat) chose its cut and starting positions, from which r²SCAN+U relaxed it, with its middle held. A reconstruction may have been missed.", "The remaining notes are on the crystal's structure and ground state.", "In our tests on oxides, the gap in r²SCAN with a U missed measured ones by 0.5 eV on average, and was about as often too wide as too narrow.", "r²SCAN+U can choose the wrong magnetic order, or give one to a crystal that really has none."], "caution": "Some of these results are doubtful; see the notes after them.", "values": {"surface_energy_J_per_m2": 1.08, "ionisation_energy_eV": 7.74, "electron_affinity_eV": 5.68, "ionisation_energy_hse06_eV": 8.68, "electron_affinity_hse06_eV": 5.31, "gap_at_face_eV": 1.14, "filled_surface_states_above_valence_top_eV": 0.73, "empty_surface_states_below_conduction_bottom_eV": 0.19, "tensile_surface_stress_averaged_over_directions_N_per_m": -0.5, "outer_atoms_move_out_from_slab_middle_A": {"O": -0.04}, "moment_within_spheres_of_topmost_atoms_μB": {"Mn": 2.52}, "their_moment_within_spheres_in_the_crystal_μB": {"Mn": 2.62}}, "structure": {"cell": {"a": 7.561, "c": 14.253}, "sites": [["Zn", "6c", 0, 0, 0.1269], ["Mn", "18f", 0.0496, 0.2445, 0.6654], ["O", "6c", 0, 0, 0.2641], ["O", "18f", 0.0445, 0.2378, 0.4002], ["O", "18f", 0.0532, 0.2585, 0.9276]], "relaxed_in": "r²SCAN+U (U = 1.7 eV on Mn)", "starting_structure": "a calculated one from the Materials Project", "slab": {"atoms": 132, "thickness_A": 15.7, "surface_cell": {"a": 7.56, "b": 12.49, "gamma": 72.4}}}, "ground_state": {"method": "r²SCAN+U", "program": "dft", "energy_above_hull_meV_per_atom": 20, "magnetic_order": "ferromagnetic"}, "notes_on_the_results": {"notes": ["Another cut of this face, which the learned potential puts about as low or lower, wasn't calculated to the end or failed a check."]}, "run_times": {"this_property": ["The learned potential PET-OMat, first guess at the structure, which DFT may not use (22 atoms): 11 s on 4 vCPUs (AMD EPYC).", "The learned potential PET-OMat, screening and relaxations of candidate slabs, 4 runs: from 1.9 min (at most 96 atoms, 1 face) to 6.7 min (at most 200 atoms, 7 faces) on 16 vCPUs, summing to 16 min.", "r²SCAN+U relaxation in a fixed cell, 10 runs (spin-polarised, cell with vacuum): from 35 s (66 atoms, 9 k-points, 5 steps) to 4.0 min (88 atoms, 6 k-points, 11 steps) on 16 vCPUs, summing to 25 min.", "r²SCAN+U single point, 17 runs (spin-polarised): from 17 s (66 atoms, 4 k-points, cell with vacuum) to 3.5 min (132 atoms, 12 k-points, cell with vacuum) on 16 vCPUs, summing to 23 min.", "r²SCAN+U single point, 2 runs (22 atoms, spin-polarised): 13 s (54 k-points) and 26 s (60 k-points) on 4 vCPUs (AMD EPYC).", "r²SCAN+U single point with band energies, 5 runs (spin-polarised, cell with vacuum): from 95 s (110 atoms, 9 k-points, bands at 8 k-points) to 5.7 min (132 atoms, 12 k-points, bands at 17 k-points) on 16 vCPUs (AMD EPYC), summing to 21 min.", "r²SCAN+U single point with band energies (22 atoms, 50 k-points, bands at 1 k-point, spin-polarised): 14 s on 4 vCPUs (AMD EPYC).", "HSE06 single point with band energies (22 atoms, 50 k-points, bands at 3 k-points, spin-polarised): 51 s on 16 vCPUs (AMD EPYC).", "HSE06 single point, 5 runs (spin-polarised, cell with vacuum): from 2.1 min (66 atoms, 4 k-points) to 17 min (88 atoms, 6 k-points) on 16 vCPUs (AMD EPYC), summing to 33 min.", "Together these used 32 vCPU-hours.", "These runs were for 5 cuts of its faces together."]}}